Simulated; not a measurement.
{"formula": "Cr2Rh3Ir3", "space_group": "Pmmm", "property": "magnetocrystalline anisotropy and orbital moments", "method": {"name": "r²SCAN with spin–orbit coupling, in the projected form, by second variation, summed by tetrahedra", "program": "dft", "known_error": "On 20 ferromagnetic metals in our tests, given their measured structures and orders, it had the measured easy direction for 16 and the anisotropy constant within a factor of two for 10, but another order can reverse its sign. r²SCAN has no unique form for spins that can tilt. On 60 random magnets with small cells, in the DFT code but with smearing, older PAW data and coarser k-meshes, the spin–orbit part in its multicollinear form, which we trust less, differed from the projected form's by a median of 21%, and had the other sign for 6. In the projected form, second variation came within 10% of self-consistent runs for 56 of the 58 of those that had both."}, "notes": ["The anisotropy field is 2K/M, the magnetic hardness is √(K/μ₀M²), and the bound on the energy product is for a coercivity as large as that field.", "With so heavy an element, second variation can be a third off a self-consistent result.", "The anisotropy is for 0 K, and includes the dipolar energy. We haven't tested the orbital moments against measurements.", "An element's sites are numbered as they come in the structure.", "The remaining notes are on the crystal's structure and ground state.", "r²SCAN puts the magnetic metals Cr, Fe and Co too low in energy beside many of their compounds, so one that has been made can seem unstable, most of all where that element is among its competing phases.", "r²SCAN can give a metal moments that are too large, or that the real one lacks, and can choose the wrong order."], "values": {"anisotropy_constant_MJ_per_m3": 1.72, "anisotropy_energy_meV_per_magnetic_atom": 0.58, "easy_axis": "b", "hard_axis": "c", "direction_is_clear_of_the_k_point_error": true, "anisotropy_field_T": 14, "magnetic_hardness_parameter": 4.82, "bound_on_the_energy_product_kJ_per_m3": 18, "spin_magnetisation_T": 0.3, "orbital_moments_μB": {"spins along b": {"Cr": 0.034, "Rh1": 0.027, "Rh2": 0.041, "Ir1": 0.103, "Ir2": 0.102, "Ir3": 0.072}, "spins along a": {"Cr": 0.02, "Rh1": 0.041, "Rh2": 0.046, "Ir1": 0.077, "Ir2": 0.076, "Ir3": 0.094}}}, "structure": {"cell": {"a": 3.791, "b": 3.803, "c": 7.567}, "sites": [["Cr", "2q", 0, 0, 0.2502], ["Rh", "1e", 0, 0.5, 0], ["Rh", "2t", 0.5, 0.5, 0.2497], ["Ir", "1b", 0.5, 0, 0], ["Ir", "1d", 0.5, 0, 0.5], ["Ir", "1g", 0, 0.5, 0.5]], "relaxed_in": "r²SCAN", "starting_structure": "a calculated one from the Alexandria database"}, "ground_state": {"method": "r²SCAN", "program": "dft", "energy_above_hull_meV_per_atom": 2, "magnetic_order": "ferromagnetic"}, "notes_on_the_results": {"notes": ["Spin–orbit coupling is added to the collinear state by second variation. In r²SCAN the spin moments within atomic spheres are Cr 2.44, Rh1 −0.34, Rh2 −0.35, Ir1 −0.37, Ir2 −0.36, Ir3 −0.35 μB. The magnetic atoms are taken to be those of Cr.", "The easiest direction is b. Spins along a cost 0.58 meV per magnetic atom more, and along c, the hardest, 0.79. The barrier between the first two is K = 1.72 MJ/m³, to within about 0.21 from the k-points and how they are summed.", "In meV per magnetic atom, the energy along a less that along b is made of +0.57 from spin–orbit coupling in second variation with smearing, +0.01 from removing the smearing and +0.00 from the dipolar fields between the atoms (without a sample's shape). Half the change in each element's spin–orbit energy is Cr −0.14, Rh −0.15, Ir +0.98. That splits what two elements cause together equally between them, and would add up to the first part if second order were exact.", "Orbital moments are means over a site's atoms, projected on orthogonalised (Löwdin) atomic orbitals, in second variation, and positive where parallel to the atom's spin.", "The dipolar part is summed over the spin density of the run without spin–orbit coupling. It leaves out each atom's field on itself, taking an atom to be all the points that lie nearest to it.", "In its projected form, r²SCAN sees the spin density only along the direction that is being tested, so a tilt of the spins away from that direction has no exchange field.", "The finest k-mesh has 13,230 points. The directions' energies are summed on it by tetrahedra, which have no smearing but converge more slowly with the k-mesh. The density, the spin and orbital moments and the elements' shares have a Gaussian smearing of 0.1 eV. The PAW data and the cutoff, of 627 eV, are the defaults of the DFT code."]}, "run_times": {"this_property": ["r²SCAN single point (8 atoms, 490 k-points, spin-polarised): 48 s on 8 vCPUs (Intel Xeon).", "NumPy and SciPy, dipolar sum over the spin density: 6 s on 8 vCPUs (Intel Xeon).", "r²SCAN single point with force-theorem magnetic anisotropy, continued from the converged state, 2 runs (8 atoms, 490 k-points, spin-polarised): 7.0 min (3,920-point k-mesh for the non-self-consistent bands) and 22 min (13,230-point k-mesh for the non-self-consistent bands) on 8 vCPUs (Intel Xeon).", "Together these used 3.9 vCPU-hours."]}}